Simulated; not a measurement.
{"formula": "K2RuOs3O12", "space_group": "C2", "property": "Mössbauer parameters", "of": {"nucleus": "189Os"}, "method": {"name": "r²SCAN", "program": "dft", "known_error": "These runs use the DFT code's usual PAW data, as the ground state did."}, "notes": ["The parameters are for atoms at rest. Velocities are for the γ ray of 36.2 keV. The coupling is eQVzz, for the ground level's tabulated quadrupole moment Q of +860 mb (Stone, IAEA, INDC(NDS)-0833, 2021). A site's number counts its element's sites in the structure's order.", "The hyperfine field rests on the calculated magnetic order, leaves out its orbital and dipolar parts, which can be as large, and isn't given as a value. It has hardly been tested at this nucleus, and may be several times off.", "The isomer shift is against a source of ¹⁸⁹Ir, from the density at the nucleus by a straight line that is fitted to the measured shifts of 5 sites. So few sites, none of them in an alloy, make the known error itself unsure, and three of them are complex ions, which we calculated in salts of our own choice. We haven't compared this nucleus's calculated couplings with measured ones.", "Spin–orbit coupling is left out, which can move the gradients at and beside Os. In our tests it moved some heavy elements' by next to nothing, and Bi's in Bi₂Se₃ by over half.", "The gradients are those of the magnetic state, whose order, uneven filling of the orbitals or slight distortion can give a site a gradient or an asymmetry that the structure's symmetry forbids.", "The gradient at Os depends on how its open d shell is filled, which spin–orbit coupling, left out here, can change. In our tests on four salts of Fe with nearly degenerate d orbitals, the splittings were mostly 1.6 to 3 times too large.", "Where the asymmetry is near 1, the signs and Vzz's axis say little.", "The remaining notes are on the crystal's structure and ground state.", "Without a U, r²SCAN can turn an insulating oxide or halide with moments into a metal.", "The magnetic orders were compared without spin–orbit coupling, which is strong on Ru and Os, and can change which is lowest.", "r²SCAN can give a metal moments that are too large, or that the real one lacks, and can choose the wrong order."], "caution": "The crystal's structure or ground state is in some doubt; see the notes after the results.", "values": {"sites": {"Os1": {"isomer_shift_mm_per_s": -0.71, "quadrupole_coupling_mm_per_s": -7.31, "Vzz_1e21_V_per_m2": -10.3, "asymmetry": 0.73, "Vzz_axis": "at 41° to its shortest bond (to O)", "contact_hyperfine_field_T": null}, "Os2": {"isomer_shift_mm_per_s": -0.71, "quadrupole_coupling_mm_per_s": 8.17, "Vzz_1e21_V_per_m2": 11.5, "asymmetry": 0.96, "Vzz_axis": "at 86° to its shortest bond (to O)", "contact_hyperfine_field_T": null}}, "mean_isomer_shift_mm_per_s": -0.71}, "structure": {"cell": {"a": 12.287, "b": 7.163, "c": 7.111, "beta": 124.89}, "sites": [["K", "4c", 0.1234, 0, 0.3785], ["Ru", "2a", 0, 0.4578, 0], ["Os", "2b", 0, 0.4632, 0.5], ["Os", "4c", 0.2498, 0.7094, 0.9968], ["O", "4c", 0.0674, 0.4494, 0.3212], ["O", "4c", 0.1215, 0.6596, 0.6756], ["O", "4c", 0.1263, 0.2745, 0.6903], ["O", "4c", 0.1267, 0.6415, 0.0573], ["O", "4c", 0.1275, 0.2536, 0.0759], ["O", "4c", 0.184, 0.9583, 0.9342]], "relaxed_in": "r²SCAN", "starting_structure": "a calculated one from the Alexandria database"}, "ground_state": {"method": "r²SCAN", "program": "dft", "energy_above_hull_meV_per_atom": 32, "magnetic_order": "antiferromagnetic", "kind_of_order_is_decided_in_this_method": false}, "notes_on_the_results": {"notes": ["At Os1 the calculation gives a contact hyperfine field of size 50.4 T.", "At Os2 the calculation gives a contact hyperfine field of size 49.0 T.", "By Löwdin's projections in the DFT code, Os1's d orbitals hold 5.64 electrons, and dxy + dx²−y² − (dxz + dyz)/2 − dz² is −0.05, with z along the axis of Vzz; Os2's d orbitals hold 5.64 electrons, and dxy + dx²−y² − (dxz + dyz)/2 − dz² is +0.04, with z along the axis of Vzz. These counts move charge from anions to cations, so they compare only between sites with like neighbours, and to about 0.03 electron. A positive imbalance makes Vzz more positive, but uneven p orbitals, which aren't counted, often outweigh it.", "The remaining notes are on the crystal's structure and ground state.", "The crystal's relaxation began in space group R-3m with 18 atoms in the primitive cell, and didn't keep that symmetry.", "The magnetic order is undecided, since the lowest states are too close to rank with confidence.", "Against the structure on which the magnetic orders were first compared, the lowest one's relaxation shifts atoms by up to 0.28 Å."]}, "run_times": {"this_property": ["r²SCAN single point with electric field gradients (36 atoms, 200 k-points, spin-polarised): 6.9 min on 16 vCPUs (Intel Xeon).", "r²SCAN single point with electric field gradients on a coarser k-mesh as a check (36 atoms, 96 k-points, spin-polarised): 2.0 min on 16 vCPUs (Intel Xeon).", "r²SCAN single point (36 atoms, 256 k-points, spin-polarised): 13 min on 16 vCPUs (Intel Xeon).", "Together these used 5.9 vCPU-hours."]}}